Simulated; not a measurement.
{"defect": "Ga in place of As (an antisite)", "place": "6.5 Å into the GaAs from interface 1, the (001) interface of GaAs under Al₀.₂₅Ga₀.₇₅As", "stack": "Al₀.₂₅Ga₀.₇₅As on GaAs(001)", "series": ["Ga on the As site of GaAs in a stack of Al₀.₂₅Ga₀.₇₅As on GaAs(001), by its depth at interface 1, the (001) interface of GaAs under Al₀.₂₅Ga₀.₇₅As"], "model": "The clean cell has 192 atoms and is 11.3 × 11.3 Å in the plane. It repeats 18 Å of GaAs and 16 Å of Al₀.₂₅Ga₀.₇₅As, with no vacuum. The cell is a coherent (001) superlattice of 18 Å of GaAs and 16 Å of Al₀.₂₅Ga₀.₇₅As, with GaAs's r²SCAN lattice constant in the plane (a = 5.668 Å). An alloy is ordered, so that each site's four neighbours have their sublattice's mean composition, and its band edges differ somewhat from a random one's. The alloy's cation planes are in turn pure Ga and half Al, so its nearest Al lies 3.5 Å from interface 1 and 0.7 Å from interface 2. It was built from the ideal lattices, and r²SCAN relaxed its atoms and its period.", "method": "Plane-wave PAW DFT in our DFT code, with waves that fade out about a cutoff of 510 eV and end at 561, the one k-point (¼, ¼, ¼) and 0.01 eV of Gaussian smearing. The meta-GGA r²SCAN and the screened hybrid HSE06 each relaxed all the atoms, at a fixed lattice. The learned potential PET-MAD, which knows no charge, relaxed 46 starts near this site and proposed 10 forms. Rough neutral single points, and then the relaxed states' orbitals, suggested which charges could be stable with the Fermi level between about -0.3 and 1.5 eV on HSE06's scale below. No charge past ±4 was tried, nor past ±2 in a cell that differs from the clean one only by an O atom or an added H. r²SCAN relaxed the likeliest forms, and some that were built by rule, with the charge +4, +3, +2, +1, 0, −1 or −2. In each charge that it held, it also relaxed any new form among the lowest two that another learned potential found from those forms and 32 or more distortions. That search had two rounds, whose starts and forms are counted together, repeats included. The second had more and other distortions, and handed up to twice as many forms to r²SCAN. HSE06 relaxed the lowest of them and further starts, with the charge +2, +1, 0, −1 or −2. Each charge's lowest state was then solved again, in every functional, with a free spin and a search for lower electronic states. A charge counts only if it stays at the defect. Its periodic images are removed by this study's own solution of Komsa and Pasquarello's model, with a Gaussian charge and a fitted dipole between layers of calculated permittivity, lined up at the far atoms. As a check, HSE06 relaxed each state again in a cell of twice the area, without that search. A layer's band edges are calculated apart, in the same functional on a k-mesh, and lined up by the potential at its inner atoms. They are the bulk material's, and lack a thin layer's confinement, though a monolayer's are those of the lone sheet. A crystal's have r²SCAN's shift from spin–orbit coupling, which nothing else has, and a glass's lie in the tails of its bands. No energy has vibrations or temperature.", "known_errors": "Against 10 measured levels of dangling bonds at Si and SiC under SiO₂, HSE06 was 0.58 eV off on average (28% of the gap). That failed our check, as it did no better between like cases than predicting no change. On Si its +1/0 levels were on average 0.31 eV too low (28%), and its 0/−1 levels 0.13 eV too high (12%). On SiC those of a C adatom over a second-layer C, which may not be the measured centre, were 2.01 eV too high (62%). Against 46 measured levels of main-group defects in bulk crystals, placed in the middle of such stacks' channels, HSE06 gave a value for 43, and was 0.13 eV off on average (7% of the gap). That missed our marks, but beat predicting no change between like cases. Against 24 measured levels of transition metals placed likewise, HSE06 was 0.18 eV off on average (13% of the gap). That passed our check. Against 7 measured valence offsets of heterojunctions, HSE06 was 0.12 eV off on average (23% of their size). That missed our marks, but beat predicting no change between like cases. HSE06's isotropic hyperfine couplings were a median of 22% from 9 measured ones. That missed our marks, but beat predicting no change between like cases. A 4×4 k-mesh moved r²SCAN's formation energies of seven defects by up to 0.03 eV (about 1%) in a stack on Si that is 12 Å wide, and a Si vacancy's by 0.18 eV (about 5%) in one of 11 Å. The search for forms had one round unless the method says two, and it can miss a lower one, above all in a glass. After one round, a harder search put some charge over 0.1 eV lower in r²SCAN in 18 of 70 random defects, by 0.55 eV on average (19% of those formation energies) and up to 1.3. After two, a third round did so in 8 of 50 others, by 0.47 eV on average (23% of those formation energies) and up to 1.0. A state with fewer than two unpaired electrons had our DFT code's light search for lower electronic states, and its standard one lowered none of 180 such states. In 139 defects, VASP's r²SCAN levels on the same structures differed by 0.02 eV on average (0.8% of the first layer's HSE06 gap).", "notes": ["A cell of twice the area moves HSE06's energy of charge +2 by +0.26 eV, +1 by +0.19 eV, 0 by +0.31 eV and −1 by +0.16 eV, so the values aren't converged to better than that.", "At a level outside the gap of GaAs, one of the two charges would in time give its carrier to those bands. It stays at the defect here, since this thin cell's gap is wider or its own atoms hold it."], "conventions": "Edges, levels and orbitals count from each functional's own valence edge of GaAs, where that layer comes nearest to the defect. A formation energy has the Fermi level there, and exchanges atoms with α-Ga and grey As. A solid element has its r²SCAN structure, with rVV10 for As, a dense k-mesh, and no spin unless it's Cr, Mn, Fe, Co or Ni. A hybrid's energy for a metal is a doubtful zero, as the program often warned there of an unstable state, and its search lowered Co and Ni by 0.1 to 0.3 eV an atom. Atoms keep their numbers in the clean stack. The near atoms' places count from the defect's centre, with z across the layers. Each is at its periodic image nearest that, so a bond may cross the cell's edge. An IAO charge is an atom's charge in our DFT code's intrinsic atomic orbitals. A distortion includes any shift of whole layers against each other, which so small a cell can exaggerate.", "the_site_in_the_clean_stack_in_HSE06": {"atoms": [{"atom": "As65", "bonds_angstrom": ["Ga 2.454", "Ga 2.455", "Ga 2.455", "Ga 2.455"], "bond_angles_degrees": [109.5, 109.5, 109.5, 109.5, 109.5, 109.5], "iao_charge": -0.08}]}, "band_edges_eV": {"HSE06": {"GaAs": {"valence": 0.0, "conduction": 1.25}, "Al₀.₂₅Ga₀.₇₅As": {"valence": -0.14, "conduction": 1.43}}, "HISS": {"GaAs": {"valence": 0.0, "conduction": 1.62}, "Al₀.₂₅Ga₀.₇₅As": {"valence": -0.15, "conduction": 1.8}}, "TASK": {"GaAs": {"valence": 0.0, "conduction": 1.56}, "Al₀.₂₅Ga₀.₇₅As": {"valence": -0.16, "conduction": 1.75}}, "r²SCAN": {"GaAs": {"valence": 0.0, "conduction": 0.85}, "Al₀.₂₅Ga₀.₇₅As": {"valence": -0.14, "conduction": 1.06}}, "G₀W₀ from HSE06, in the bulk crystal, on HSE06's scale, with no like correction to the defect's levels": {"known_error": "G₀W₀'s edges aren't shown to be better than the hybrids'. It has no vertex terms or vibrations, its gap of Si is 1.41 eV, or 26% over the 1.12 measured at room temperature, and a start from r²SCAN made seven crystals' gaps 6 to 15% narrower.", "GaAs": {"valence": -0.58, "conduction": 0.91}, "Al₀.₂₅Ga₀.₇₅As": {"valence": -0.73, "conduction": 1.11}}}, "lowest held charges as the Fermi level rises through the gap of GaAs": {"HSE06": ["+1", "0", "−1", "−2"], "HISS": ["+1", "0", "−1", "−2"], "TASK": ["0", "−1", "−2"], "r²SCAN": ["0", "−1", "−2"]}, "charge_transition_levels": [{"charges": "+2/+1", "eV": {"HSE06": -0.18, "HISS": -0.08, "TASK": -0.37}, "against GaAs": {"under the valence edge": ["HSE06", "HISS", "TASK"]}, "in_HSE06": {"both_charges_can_be_the_lowest": true, "from the edges of GaAs, eV": {"over_valence": -0.18, "under_conduction": 1.43}, "from the edges of Al₀.₂₅Ga₀.₇₅As, eV": {"over_valence": -0.04, "under_conduction": 1.61}, "at the fixed atoms of charge +2": {"vertical_level_eV": 0.01, "relaxation_energy_eV": 0.19}, "eV in a cell of twice the area": -0.25}}, {"charges": "+1/0", "eV": {"HSE06": 0.0, "HISS": 0.11, "TASK": -0.11, "r²SCAN": -0.12}, "against GaAs": {"in the gap": ["HSE06", "HISS"], "under the valence edge": ["TASK", "r²SCAN"]}, "in_HSE06": {"both_charges_can_be_the_lowest": true, "from the edges of GaAs, eV": {"over_valence": 0.0, "under_conduction": 1.25}, "from the edges of Al₀.₂₅Ga₀.₇₅As, eV": {"over_valence": 0.14, "under_conduction": 1.43}, "at the fixed atoms of charge +1": {"vertical_level_eV": 0.17, "relaxation_energy_eV": 0.17}, "eV in a cell of twice the area": 0.12}}, {"charges": "0/−1", "eV": {"HSE06": 0.39, "HISS": 0.48, "TASK": 0.27, "r²SCAN": 0.2}, "against GaAs": {"in the gap": ["HSE06", "HISS", "TASK", "r²SCAN"]}, "in_HSE06": {"both_charges_can_be_the_lowest": true, "mass_weighted_distortion_angstrom_root_u": 2.6, "from the edges of GaAs, eV": {"over_valence": 0.39, "under_conduction": 0.85}, "from the edges of Al₀.₂₅Ga₀.₇₅As, eV": {"over_valence": 0.53, "under_conduction": 1.04}, "at the fixed atoms of charge 0": {"vertical_level_eV": 0.61, "relaxation_energy_eV": 0.22}, "at the fixed atoms of charge −1": {"vertical_level_eV": 0.23, "relaxation_energy_eV": 0.17}, "eV in a cell of twice the area": 0.24}}, {"charges": "−1/−2", "eV": {"HSE06": 0.76, "HISS": 0.9, "TASK": 0.69, "r²SCAN": 0.56}, "against GaAs": {"in the gap": ["HSE06", "HISS", "TASK", "r²SCAN"]}, "in_HSE06": {"both_charges_can_be_the_lowest": true, "mass_weighted_distortion_angstrom_root_u": 2.5, "from the edges of GaAs, eV": {"over_valence": 0.76, "under_conduction": 0.49}, "from the edges of Al₀.₂₅Ga₀.₇₅As, eV": {"over_valence": 0.9, "under_conduction": 0.68}, "at the fixed atoms of charge −1": {"vertical_level_eV": 0.99, "relaxation_energy_eV": 0.24}, "at the fixed atoms of charge −2": {"vertical_level_eV": 0.55, "relaxation_energy_eV": 0.21}, "eV in a cell of twice the area": 0.61}}], "U = E(q+1) + E(q−1) − 2E(q), in eV, by q": {"+1": {"HSE06": 0.18, "HISS": 0.19, "TASK": 0.26}, "0": {"HSE06": 0.39, "HISS": 0.37, "TASK": 0.38, "r²SCAN": 0.32}, "−1": {"HSE06": 0.36, "HISS": 0.42, "TASK": 0.42, "r²SCAN": 0.36}}, "charge_states": [{"charge": "+2", "formation_energy_eV": {"HSE06": 2.8, "HISS": 2.86}, "in_HSE06": {"net_spin_moment_mu_B": 0, "atoms": [{"atom": "Ga193", "bonds_angstrom": {"Ga61": 2.436, "Ga57": 2.446}, "bond_angles_degrees": [126.0], "iao_charge": 0.08}], "new_bonds_angstrom": {"Ga57–Ga193": 2.45, "Ga61–Ga193": 2.44}, "largest_move_of_a_host_atom_angstrom": {"within 5 Å": 0.34, "beyond": 0.06}, "localised_orbitals": [{"eV": 0.03, "spin": "both", "filling": 0.0, "share_on_the_near_atoms": 0.68, "largest_shares": {"Ga193": 0.22, "Ga73": 0.08, "Ga77": 0.07, "Ga57": 0.04}}, {"eV": 0.38, "spin": "both", "filling": 0.0, "share_on_the_near_atoms": 0.74, "largest_shares": {"Ga193": 0.24, "Ga77": 0.12, "Ga73": 0.11, "As70": 0.06}}], "included_correction_for_periodic_images_eV": 0.09, "near_atoms_angstrom": {"Ga193": [-0.01, 0.01, -0.09], "Ga57": [-1.54, -1.54, -1.2], "Ga61": [1.54, 1.53, -1.2], "Ga77": [1.6, -1.61, 1.79], "Ga73": [-1.61, 1.6, 1.79], "As55": [-2.82, -0.02, -2.66], "As50": [-0.02, -2.83, -2.66], "As49": [0.03, 2.83, -2.67], "As53": [2.83, 0.02, -2.67], "As71": [-2.84, 2.84, 0.11], "As70": [2.84, -2.84, 0.11], "As69": [2.92, 2.92, 0.19], "As72": [-2.92, -2.92, 0.19], "As85": [2.85, 0.05, 3.01], "As81": [0.05, 2.85, 3.01], "As82": [-0.05, -2.85, 3.02], "As87": [-2.85, -0.05, 3.02]}}, "change of HSE06's formation energy in a cell of twice the area, eV": 0.26}, {"charge": "+1", "formation_energy_eV": {"HSE06": 2.62, "HISS": 2.78, "r²SCAN": 2.5}, "in_HSE06": {"net_spin_moment_mu_B": 1, "atoms": [{"atom": "Ga193", "bonds_angstrom": {"Ga61": 2.417, "Ga57": 2.427, "Ga77": 2.729, "Ga73": 2.731}, "bond_angles_degrees": [100.2, 108.5, 108.5, 109.2, 109.3, 119.5], "iao_charge": -0.07}], "new_bonds_angstrom": {"Ga57–Ga193": 2.43, "Ga61–Ga193": 2.42, "Ga73–Ga193": 2.73, "Ga77–Ga193": 2.73}, "largest_move_of_a_host_atom_angstrom": {"within 5 Å": 0.19, "beyond": 0.04}, "hirshfeld_spins": {"Ga193": 0.25, "Ga77": 0.1, "Ga73": 0.09, "Ga57": 0.06}, "hyperfine_couplings_MHz": [{"atom": "Ga193", "isotope": "Ga-69", "isotropic": -78.0, "principal_values": [-160.2, -143.8, 70.0]}, {"atom": "Ga77", "isotope": "Ga-69", "isotropic": 84.0, "principal_values": [54.8, 55.8, 141.5]}, {"atom": "Ga73", "isotope": "Ga-69", "isotropic": 80.1, "principal_values": [51.8, 52.8, 135.5]}, {"atom": "Ga57", "isotope": "Ga-69", "isotropic": 77.3, "principal_values": [55.6, 59.1, 117.2]}], "localised_orbitals": [{"eV": 0.21, "spin": "down", "filling": 0.0, "share_on_the_near_atoms": 0.69, "largest_shares": {"Ga193": 0.2, "Ga73": 0.08, "Ga77": 0.08, "Ga57": 0.06}}, {"eV": 0.29, "spin": "up", "filling": 0.0, "share_on_the_near_atoms": 0.7, "largest_shares": {"Ga193": 0.19, "Ga73": 0.11, "Ga77": 0.11, "As70": 0.07}}, {"eV": 0.51, "spin": "down", "filling": 0.0, "share_on_the_near_atoms": 0.73, "largest_shares": {"Ga193": 0.22, "Ga77": 0.12, "Ga73": 0.12, "As70": 0.07}}], "included_correction_for_periodic_images_eV": 0.02, "near_atoms_angstrom": {"Ga193": [0.01, 0.0, 0.0], "Ga57": [-1.48, -1.48, -1.21], "Ga61": [1.48, 1.48, -1.22], "Ga73": [-1.49, 1.48, 1.75], "Ga77": [1.48, -1.49, 1.75], "As55": [-2.84, -0.02, -2.68], "As50": [-0.02, -2.84, -2.68], "As49": [0.03, 2.84, -2.69], "As53": [2.84, 0.03, -2.68], "As71": [-2.79, 2.79, 0.14], "As70": [2.8, -2.8, 0.14], "As69": [2.89, 2.89, 0.16], "As72": [-2.89, -2.89, 0.17], "As81": [0.04, 2.85, 3.03], "As85": [2.86, 0.04, 3.03], "As87": [-2.86, -0.04, 3.04], "As82": [-0.04, -2.86, 3.04]}}, "change of HSE06's formation energy in a cell of twice the area, eV": 0.19}, {"charge": "0", "formation_energy_eV": {"HSE06": 2.62, "HISS": 2.89, "r²SCAN": 2.38}, "in_HSE06": {"net_spin_moment_mu_B": 0, "atoms": [{"atom": "Ga193", "bonds_angstrom": {"Ga57": 2.384, "Ga61": 2.384, "Ga73": 2.603, "Ga77": 2.605}, "bond_angles_degrees": [94.2, 111.2, 111.2, 111.2, 111.2, 115.8], "iao_charge": -0.17}], "new_bonds_angstrom": {"Ga57–Ga193": 2.38, "Ga61–Ga193": 2.38, "Ga73–Ga193": 2.6, "Ga77–Ga193": 2.61}, "largest_move_of_a_host_atom_angstrom": {"within 5 Å": 0.21, "beyond": 0.05}, "localised_orbitals": [{"eV": 0.6, "spin": "both", "filling": 0.0, "share_on_the_near_atoms": 0.72, "largest_shares": {"Ga193": 0.19, "Ga77": 0.12, "Ga73": 0.12, "As70": 0.08}}], "included_correction_for_periodic_images_eV": -0.01, "near_atoms_angstrom": {"Ga193": [0.0, 0.0, 0.0], "Ga57": [-1.43, -1.43, -1.27], "Ga61": [1.43, 1.43, -1.27], "Ga73": [-1.35, 1.35, 1.77], "Ga77": [1.35, -1.35, 1.77], "As71": [-2.74, 2.74, 0.17], "As70": [2.74, -2.74, 0.17], "As49": [0.03, 2.86, -2.71], "As55": [-2.86, -0.03, -2.71], "As50": [-0.03, -2.86, -2.71], "As53": [2.86, 0.03, -2.71], "As72": [-2.85, -2.85, 0.14], "As69": [2.85, 2.85, 0.14], "As81": [0.04, 2.87, 3.06], "As82": [-0.04, -2.87, 3.06], "As87": [-2.87, -0.04, 3.06], "As85": [2.87, 0.04, 3.06]}}, "change of HSE06's formation energy in a cell of twice the area, eV": 0.31}, {"charge": "−1", "formation_energy_eV": {"HSE06": 3.01, "HISS": 3.36, "r²SCAN": 2.58}, "in_HSE06": {"net_spin_moment_mu_B": 1, "atoms": [{"atom": "Ga193", "bonds_angstrom": {"Ga57": 2.383, "Ga61": 2.383, "Ga73": 2.474, "Ga77": 2.477}, "bond_angles_degrees": [102.5, 110.6, 110.6, 110.7, 110.7, 111.4], "iao_charge": -0.28}], "new_bonds_angstrom": {"Ga57–Ga193": 2.38, "Ga61–Ga193": 2.38, "Ga73–Ga193": 2.47, "Ga77–Ga193": 2.48}, "largest_move_of_a_host_atom_angstrom": {"within 5 Å": 0.1, "beyond": 0.04}, "hirshfeld_spins": {"Ga193": 0.22, "Ga77": 0.14, "Ga73": 0.13, "As70": 0.09}, "hyperfine_couplings_MHz": [{"atom": "Ga77", "isotope": "Ga-69", "isotropic": 391.0, "principal_values": [343.1, 346.7, 483.2]}, {"atom": "Ga73", "isotope": "Ga-69", "isotropic": 383.5, "principal_values": [336.6, 340.3, 473.5]}, {"atom": "As71", "isotope": "As-75", "isotropic": 64.2, "principal_values": [29.9, 32.0, 130.8]}, {"atom": "As70", "isotope": "As-75", "isotropic": 64.1, "principal_values": [29.7, 31.8, 130.6]}], "localised_orbitals": [{"eV": 0.16, "spin": "down", "filling": 1.0, "share_on_the_near_atoms": 0.64, "largest_shares": {"Ga193": 0.16, "Ga73": 0.06, "Ga77": 0.06, "Ga57": 0.06}}, {"eV": 0.24, "spin": "up", "filling": 1.0, "share_on_the_near_atoms": 0.61, "largest_shares": {"Ga193": 0.14, "Ga77": 0.09, "Ga73": 0.09, "As70": 0.07}}, {"eV": 0.95, "spin": "down", "filling": 0.0, "share_on_the_near_atoms": 0.74, "largest_shares": {"Ga193": 0.19, "Ga77": 0.13, "Ga73": 0.13, "As70": 0.07}}], "included_correction_for_periodic_images_eV": 0.02, "near_atoms_angstrom": {"Ga193": [0.0, 0.0, 0.11], "Ga61": [1.39, 1.39, -1.23], "Ga57": [-1.39, -1.39, -1.23], "Ga73": [-1.36, 1.36, 1.66], "Ga77": [1.37, -1.37, 1.66], "As49": [0.02, 2.85, -2.69], "As55": [-2.85, -0.02, -2.69], "As53": [2.85, 0.02, -2.69], "As50": [-0.02, -2.85, -2.69], "As71": [-2.8, 2.8, 0.18], "As70": [2.8, -2.8, 0.18], "As72": [-2.84, -2.84, 0.14], "As69": [2.84, 2.84, 0.14], "As85": [2.86, 0.01, 3.04], "As82": [-0.01, -2.86, 3.04], "As87": [-2.86, -0.01, 3.04], "As81": [0.01, 2.86, 3.04]}}, "change of HSE06's formation energy in a cell of twice the area, eV": 0.16}, {"charge": "−2", "formation_energy_eV": {"HSE06": 3.77, "HISS": 4.26, "r²SCAN": 3.14}, "in_HSE06": {"net_spin_moment_mu_B": 0, "atoms": [{"atom": "Ga193", "bonds_angstrom": {"Ga73": 2.368, "Ga77": 2.368, "Ga57": 2.374, "Ga61": 2.374}, "bond_angles_degrees": [108.3, 109.3, 109.4, 109.4, 109.5, 110.9], "iao_charge": -0.39}], "new_bonds_angstrom": {"Ga57–Ga193": 2.37, "Ga61–Ga193": 2.37, "Ga73–Ga193": 2.37, "Ga77–Ga193": 2.37}, "largest_move_of_a_host_atom_angstrom": {"within 5 Å": 0.09, "beyond": 0.04}, "localised_orbitals": [{"eV": 0.27, "spin": "both", "filling": 1.0, "share_on_the_near_atoms": 0.66, "largest_shares": {"Ga193": 0.17, "Ga61": 0.12, "Ga57": 0.12, "As69": 0.05}}, {"eV": 0.41, "spin": "both", "filling": 1.0, "share_on_the_near_atoms": 0.66, "largest_shares": {"Ga193": 0.17, "Ga57": 0.07, "Ga61": 0.06, "Ga73": 0.06}}, {"eV": 0.6, "spin": "both", "filling": 1.0, "share_on_the_near_atoms": 0.69, "largest_shares": {"Ga193": 0.16, "Ga73": 0.11, "Ga77": 0.11, "As70": 0.07}}], "included_correction_for_periodic_images_eV": 0.11, "near_atoms_angstrom": {"Ga193": [0.0, 0.0, 0.19], "Ga61": [1.36, 1.36, -1.2], "Ga57": [-1.36, -1.36, -1.2], "Ga73": [-1.38, 1.38, 1.54], "Ga77": [1.38, -1.38, 1.54], "As49": [0.02, 2.85, -2.67], "As55": [-2.85, -0.02, -2.67], "As53": [2.85, 0.02, -2.67], "As50": [-0.02, -2.85, -2.67], "As72": [-2.83, -2.83, 0.15], "As69": [2.83, 2.83, 0.15], "As70": [2.85, -2.85, 0.19], "As71": [-2.85, 2.85, 0.19], "As81": [-0.03, 2.85, 3.02], "As87": [-2.85, 0.03, 3.02], "As82": [0.03, -2.85, 3.02], "As85": [2.85, -0.03, 3.02]}}, "change of HSE06's formation energy in a cell of twice the area, eV": 0.01}], "to_add_to_HSE06's_formation_energies_eV": {"with Ga from GaAs that is in equilibrium with the element As": 0.93, "with As from GaAs that is in equilibrium with the element Ga": -0.93}, "charges_tried_and_not_held": {"r²SCAN": {"+4": "a hole lay in the stack's own filled states, wholly or in part", "+3": "a hole lay in the stack's own filled states, wholly or in part", "+2": "a hole lay in the stack's own filled states, wholly or in part"}}, "agreement_of_the_functionals": {"formation_energies_of_one_sign": "5 of 5"}, "run_times": ["r²SCAN relaxation in our DFT code (192 atoms): 116 s on 16 vCPUs (AMD EPYC).", "search of the defect's forms with the learned potential PET-MAD, 2 runs (192 atoms): 87 to 124 s each on 16 vCPUs (AMD EPYC).", "r²SCAN single point with a search for lower states in our DFT code (192 atoms): 127 s on 32 vCPUs (AMD EPYC).", "r²SCAN rough single points on the proposed forms in our DFT code, 2 runs (192 atoms): 74 to 322 s each on 16 vCPUs (AMD EPYC 9755, Intel Xeon 6975P-C).", "r²SCAN relaxation in our DFT code, 22 runs (192 atoms): 12 to 39 s each on one H100.", "relaxations with a learned potential, and not DFT, 8 runs (192 atoms): 5 to 12 s each on one shared H100.", "r²SCAN single point with a search for lower states in our DFT code, 4 runs (192 atoms): 16 to 23 s each on one H100.", "HSE06 relaxation in our DFT code (192 atoms): 215 s on 32 vCPUs (AMD EPYC).", "HSE06 single point with a search for lower states in our DFT code, 12 runs (192 atoms): 53 to 392 s each on one H100.", "HSE06 relaxation in our DFT code, 10 runs (192 to 384 atoms): 18 to 257 s each on one H100.", "HISS single point with a search for lower states in our DFT code, 6 runs (192 atoms): 64 to 99 s each on one H100.", "TASK single point with a search for lower states in our DFT code, 5 runs (192 atoms): 16 to 22 s each on one H100.", "TASK single point with a search for lower states in our DFT code (192 atoms): 129 s on 32 vCPUs (AMD EPYC).", "HSE06 relaxation in our DFT code (384 atoms): 46 s on one H200."]}